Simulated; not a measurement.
{"property": "how strain changes a hop's barrier", "host": "β-Si3N4", "formula": "Si3N4", "defect": "an interstitial Ti", "symbol": "Ti_i", "method": "Plane-wave PAW DFT, in a supercell of 168 sites with one k-point away from Γ, Gaussian smearing of 0.01 eV and no symmetry, at 0 K and without vibrations, dispersion or spin–orbit coupling. The starts are the lowest form and the highest saddle of the lowest path for long-range travel that a search with elastic bands had found in r²SCAN, without strain and with an older build. r²SCAN relaxed the atoms to 0.005 eV/Å without strain, and to 0.01 at each strain of the series. The saddle, to twice those forces, came from a minimum-mode search that tested its curvature and order once but not its ends, and was mostly followed by relaxations across that mode and our own Newton steps along it. HSE06 and PBEsol each moved the atoms again, without strain. Each method has its own lattice and elastic constants, and its cutoff's middle is 570 eV in r²SCAN, 510 eV in HSE06 and 510 eV in PBEsol. Each relaxed cell was searched for lower electronic states, with an open shell's net spin held. A strained one starts from the unstrained structure and magnetic order, so another form may come lower under strain. Dipoles come from the stress less the perfect supercell's, averaged over the defect's own symmetry. Charged formation energies have Kumagai and Oba's correction, with r²SCAN's static permittivity and its slope in the strain. Their dipoles take the band edge's own slope, in place of the program's estimated offset. A barrier is a plain difference of energies.", "known_error": "This kind missed its check against measurements. The main methods missed five measured migration volumes, all small, by 93% of their mean size on average. Only one was in a host with a gap, germanium, where r²SCAN has the right sign but over twice the size. No saddle's anisotropy was checked. A migration volume can depend on the supercell's size, mostly in oxides and Ge. In r²SCAN a larger supercell changed 13 of 77 migration volumes by over 10% and 0.5 Å³, with a median of 19% among those. Ten of them were among the 32 in oxides, and two among the five in Ge.", "definitions": "Strain and stress are positive in tension. The conventional cell's a lies along x and its b in the plane of x and y, and tensors are listed as xx, yy, zz, yz, xz and xy. The elastic dipole is minus the formation energy's slope in the strain, with the atoms' chemical potentials fixed. The relaxation volume is that energy's slope in the pressure, where 1 Å³ is 6.24 meV/GPa. It's the crystal's change of volume at a fixed number of sites. An atom's listed neighbours are only its nearest, and may leave out bonds that are over about a tenth longer. A charged defect's values depend on where its electrons go, and have the Fermi level tied to the valence band's top unless they name the conduction band. Where a strain splits either edge, dipoles and slopes take its mean. The barrier is the saddle's energy over the lowest form's, which needn't lie beside it, and leaves out the defect's formation. The migration dipole is the saddle's less the mean over the lowest form's orientations, and a positive migration volume means that pressure raises the barrier. Under biaxial strain the crystal is a film on the named plane with a free face, and under uniaxial stress a bar along the named direction with free sides, both by linear elasticity. Slopes are for the printed orientation under each equivalent plane or direction. The series takes at each sign the one that lowers the energy most, as if the defect could turn, and does so for the form and the saddle separately, so it gives the easiest copy of this hop, which needn't be enough for long-range travel. The barrier's slopes hold only while a strain splits the lowest form's orientations by less than kT.", "notes": ["This charge needn't be the stable one at a given Fermi level.", "Without strain, one such path runs only along one line, or any equivalent one, and the search found none as low that spreads further.", "All the methods share a supercell and k-point that needn't have the host's symmetry. Where an unpaired electron has nearly equal orbitals to choose from, that can pick one or turn the dipole."], "host_crystal": {"space_group": "P6_3/m", "a_b_c_Å": {"r²SCAN": [7.605, 7.605, 2.906], "HSE06": [7.598, 7.598, 2.903], "PBEsol": [7.624, 7.624, 2.91]}, "volume_per_atom_Å3": {"r²SCAN": 10.4, "HSE06": 10.36, "PBEsol": 10.46}, "bulk_modulus_GPa": {"r²SCAN": 254, "HSE06": 257, "PBEsol": 241}, "elastic_constants_in_r²SCAN_GPa": {"C11": 436, "C12": 197, "C13": 113, "C33": 569, "C44": 109, "C66": 120}, "band_gap_eV": {"r²SCAN": 4.99, "HSE06": 5.78, "PBEsol": 4.18}, "gap_under_pressure_meV_per_GPa": {"r²SCAN": 14.4, "HSE06": 13.8, "PBEsol": 13.3}}, "lowest_form": {"charge": 2, "net_spin_μB": 2, "structure_in_r²SCAN": {"point_group_within_0.04_Å": "-3", "in_words": "One Ti lies between the sites, with 6 N at 2.39 Å and 6 Si at 2.84 Å. The largest moments, in μB, are 1.64 on Ti.", "nearest_atoms_Å": ["Ti 0.00 0.00 0.00", "N -1.31 -1.87 0.71", "N 0.97 -2.07 -0.71", "N -2.27 0.20 -0.71", "N 2.27 -0.20 0.71", "N 1.31 1.87 -0.71", "N -0.97 2.07 0.71", "Si -2.25 -1.57 -0.75", "Si -2.48 1.16 0.75", "Si 2.48 -1.16 -0.75", "Si -0.23 2.73 -0.75", "Si 2.25 1.57 0.75", "Si 0.23 -2.73 0.75"]}, "Bader_charges_and_volumes_in_r²SCAN": "Ti +1.49 e and 11.6 Å³; the perfect host's N -2.41 e and 15.9 Å³; the perfect host's Si +3.22 e and 3.1 Å³", "elastic_dipole_eV": {"r²SCAN": [5.8, 5.8, 1.9, 0.0, 0.0, 0.0], "HSE06": [5.8, 5.8, 1.3, 0.0, 0.0, 0.0], "PBEsol": [3.9, 3.9, 2.5, 0.0, 0.0, 0.0]}, "relaxation_volume_Å3": {"r²SCAN": 2.9, "HSE06": 2.8, "PBEsol": 2.3}, "relaxation_volume_with_the_Fermi_level_at_the_conduction_band_Å3": {"r²SCAN": 7.5, "HSE06": 7.2, "PBEsol": 6.6}}, "saddle": {"charge": 2, "net_spin_μB": 2, "structure_in_r²SCAN": {"point_group_within_0.04_Å": "m", "in_words": "One Ti lies between the sites, with 1 N at 2.17 Å, 4 N at 2.39 to 2.57 Å, 2 Si at 2.66 to 2.69 Å and 2 Si at 2.92 Å. The largest moments, in μB, are 1.67 on Ti.", "nearest_atoms_Å": ["Ti 0.00 0.00 0.00", "N -0.97 1.94 0.00", "N 2.35 -0.43 0.00", "N -1.21 -2.10 0.00", "N 1.36 1.65 -1.42", "N 1.36 1.65 1.42", "Si -2.48 0.97 0.00", "Si 2.34 1.34 0.00", "Si -0.17 2.50 -1.48", "Si -0.17 2.50 1.48"]}, "Bader_charges_and_volumes_in_r²SCAN": "Ti +1.45 e and 12.5 Å³", "elastic_dipole_eV": {"r²SCAN": [3.5, 10.8, -0.7, 0.0, 0.0, -3.5], "HSE06": [3.5, 10.9, -1.2, 0.0, 0.0, -3.3], "PBEsol": [1.2, 9.2, -0.5, 0.0, 0.0, -3.4]}, "relaxation_volume_Å3": {"r²SCAN": 3.0, "HSE06": 2.9, "PBEsol": 2.3}, "relaxation_volume_with_the_Fermi_level_at_the_conduction_band_Å3": {"r²SCAN": 7.6, "HSE06": 7.3, "PBEsol": 6.5}}, "hop": {"largest_moves_between_its_ends": "Ti by (0.0, 0.0, 1.5) Å", "barrier_eV": {"r²SCAN": 0.69, "HSE06": 0.72, "PBEsol": 0.66}, "migration_dipole_eV": {"r²SCAN": [-2.3, 5.1, -2.5, 0.0, 0.0, -3.5], "HSE06": [-2.3, 5.1, -2.5, 0.0, 0.0, -3.3], "PBEsol": [-2.7, 5.2, -2.9, 0.0, 0.0, -3.4]}, "migration_volume_Å3": {"r²SCAN": 0.1, "HSE06": 0.1, "PBEsol": 0.0}, "slopes_of_the_barrier": {"meV_per_%_of_biaxial_strain": {"(0 0 1)": {"r²SCAN": -38, "HSE06": -38, "PBEsol": -38}}, "meV_per_%_of_strain_under_uniaxial_stress": {"[1 0 0]": {"r²SCAN": 42, "HSE06": 41, "PBEsol": 46}, "[1 1 0]": {"r²SCAN": 6, "HSE06": 4, "PBEsol": 4}, "[0 1 0]": {"r²SCAN": -80, "HSE06": -78, "PBEsol": -82}}}, "classical_rates_with_an_assumed_prefactor_of_1e13_per_s": {"at_400_°C": {"log10_of_hops_per_s": {"r²SCAN": 7.9, "HSE06": 7.6, "PBEsol": 8.1}, "factor_at_1_GPa_of_pressure": {"r²SCAN": 0.99, "HSE06": 0.99, "PBEsol": 1.0}, "range_of_the_methods_in_decades": 0.5}, "at_1000_°C": {"log10_of_hops_per_s": {"r²SCAN": 10.3, "HSE06": 10.1, "PBEsol": 10.4}, "factor_at_1_GPa_of_pressure": {"r²SCAN": 0.99, "HSE06": 0.99, "PBEsol": 1.0}, "range_of_the_methods_in_decades": 0.3}}}, "agreement_of_the_methods": "Each of the defect's volumes and slopes has 3 methods. Of the 7 that aren't close to zero, they agree on every sign, and their range is a median 12% of the largest size.", "series_in_r²SCAN": {"hydrostatic_pressure": {"volume_change_%": [-1.5, 0.0, 1.5], "pressure_GPa": [3.93, 0.0, -3.69], "lowest_form": {"mean_distance_from_Ti_to_its_6_nearest_N_Å": [2.382, 2.392, 2.402]}, "saddle": {"mean_distance_from_Ti_to_its_3_nearest_N_Å": [2.319, 2.327, 2.336]}, "barrier_eV": [0.69, 0.688, 0.684]}, "biaxial_strain_on_(0 0 1)": {"strain_%": [-2.0, -1.0, 0.0, 1.0, 2.0], "stress_GPa": [-12.22, -6.0, 0.0, 5.76, 11.26], "volume_change_per_unit_strain": 1.6, "lowest_form": {"mean_distance_from_Ti_to_its_6_nearest_N_Å": [2.353, 2.372, 2.392, 2.412, 2.431]}, "saddle": {"mean_distance_from_Ti_to_its_3_nearest_N_Å": [2.292, 2.31, 2.327, 2.345, 2.364]}, "barrier_eV": [0.761, 0.725, 0.688, 0.65, 0.612]}, "uniaxial_stress_along_[1 0 0]_unless_another_is_named": {"strain_%": [-1.0, 0.0, 1.0], "stress_GPa": [-3.38, 0.0, 3.43], "volume_change_per_unit_strain": 0.46, "lowest_form": {"mean_distance_from_Ti_to_its_6_nearest_N_Å": [2.386, 2.392, 2.398]}, "saddle": {"direction": ["[1 0 0]", null, "[0 1 0]"], "mean_distance_from_Ti_to_its_3_nearest_N_Å": [2.32, 2.327, 2.331]}, "barrier_eV": [0.642, 0.688, 0.606]}}, "run_times": ["r²SCAN relaxation and search for lower states of the perfect supercell, in the DFT code (168 atoms): 95 s on 8 vCPUs (AMD EPYC).", "r²SCAN relaxation and search for lower states, in the DFT code (169 atoms): 229 s on 8 vCPUs (AMD EPYC).", "r²SCAN relaxations and searches for lower states under strain of the perfect supercell, in the DFT code, 4 runs (168 atoms): 158 to 314 s each on 8 vCPUs (AMD EPYC).", "r²SCAN relaxations and searches for lower states under strain, in the DFT code (169 atoms): 1,225 s on 8 vCPUs (Intel Xeon).", "r²SCAN saddle search and search for lower states, in the DFT code (169 atoms): 1,189 s on 8 vCPUs (AMD EPYC).", "r²SCAN saddle searches and searches for lower states under strain, in the DFT code (169 atoms): 907 s on 8 vCPUs (AMD EPYC).", "HSE06 relaxation and search for lower states of the perfect supercell, in the DFT code (168 atoms): 25 s on one H200.", "HSE06 relaxation and search for lower states, in the DFT code (169 atoms): 29 s on one H100.", "HSE06 saddle search and search for lower states, in the DFT code (169 atoms): 28 s on one H200.", "PBEsol relaxation and search for lower states of the perfect supercell, in the DFT code (168 atoms): 61 s on 8 vCPUs (AMD EPYC).", "PBEsol relaxation and search for lower states, in the DFT code (169 atoms): 92 s on 8 vCPUs (AMD EPYC).", "PBEsol saddle search and search for lower states, in the DFT code (169 atoms): 93 s on 8 vCPUs (AMD EPYC)."]}